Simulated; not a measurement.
{"material": "amorphous SiO₂/largely crystalline HfO₂ with an oxide layer of 75% Na and 25% Tb", "family": "dipole layers between amorphous silica and largely crystalline hafnia", "design": {"dopant": "Na", "codopant": "Tb", "share": 25}, "added_cations_1e14_per_cm2": {"Na": 5.44, "Tb": 1.81}, "method": "Learned potentials made this structure. NEP89 quenched the two films, and PET-MAD relaxed them, and then, with every mass set to 25 u, melted the middle of the stack at 5000 K, held it at 3200 K for 4.5 ps, cooled it to 1400 K in 9 ps and then to 100 K, and relaxed it. r²SCAN in our DFT code at 500 eV (PAW, Γ point, dipole correction) then relaxed it for up to 12 steps, towards 0.12 eV/Å. Atoms tagged 0 stayed where the potentials put them, and those tagged 2 moved as one body. The undoped stacks' and crystalline oxides' values were calculated beforehand in our DFT code, with the same PAW files. A threshold shift is the vacuum step of a blank, which is the same stack with a layer of HfO₂, less this stack's. The learned potential is poor for open 4f shells, so it melted Y in place of Tb, and only the DFT relaxation tells the two apart. There Tb is trivalent, with its 4f electrons held in the core, so their levels are left out of the gap.", "check_against_measurements": "This method missed its check: for six elements, differences between mean shifts were 0.32 V off, where 0.25 was allowed and predicting no change gives 0.44. That supports a large change's direction, and not its size. The other quantities are unchecked. No measured shift was compared for Na. No measured shift was compared for Tb.", "limits": "There is no silicon channel, gate metal or fixed charge, and the layer was put at the interface by hand. The potentials have no explicit long-range electrostatics. PET-MAD's energies favour large dipoles more than r²SCAN's do, so it probably exaggerates differences between layers. The slab's free faces can set its gap. The melt's height is fixed by an assumed volume for each oxide, which the added thickness mostly repeats.", "note": "This is one small glass. Its step scatters from glass to glass by 0.6 to 1.2 V, depending on the layer, so only the mean of many is a prediction. A state's shares are as our DFT code divides it among the atoms, and another division would give other shares.", "caution": "Some of these results are doubtful; see the notes after them.", "zero_of_the_shifts": "The blank only adds HfO₂ to HfO₂, which should shift nothing, yet its vacuum step lies 0.26 ± 0.05 V from that of the stack with no layer, for an unknown cause. So the zero of these shifts is unsure by about that much, and those from the blank were mostly more negative than the measured ones.", "threshold_shift_of_all_cells_V": {"mean": -1.317, "standard_error": 0.083, "cells": 126, "mean_from_the_stack_with_no_layer": -1.059}, "r2SCAN": {"vacuum_step_hafnia_less_silica_eV": -0.448, "slab_gap_eV": 2.932, "highest_filled_state_shares": {"O": 0.94, "Si": 0.01, "Hf": 0.0, "Tb": 0.03, "Na": 0.02}, "lowest_empty_state_shares": {"O": 0.51, "Si": 0.49, "Hf": 0.0, "Tb": 0.0, "Na": 0.0}, "threshold_shift_V": -1.192, "largest_force_left_eV_per_angstrom": 0.091, "dopants": {"Na": {"effective_coordination_number": 4.34, "oxygen_bond_angstrom": 2.448, "share_of_its_oxygens_on_Si": 0.73, "share_of_its_oxygens_on_Hf": 0.38}, "Tb": {"effective_coordination_number": 4.31, "oxygen_bond_angstrom": 2.179, "share_of_its_oxygens_on_Si": 0.75, "share_of_its_oxygens_on_Hf": 0.12}}, "Si_O_Si_bridges": 42, "oxygens_on_one_Si": 12, "O_O_bonds": 0}, "HSE06_on_that_structure": {"vacuum_step_hafnia_less_silica_eV": -0.526, "slab_gap_eV": 3.92}, "structure_from_the_learned_potentials": {"cell_angstrom": [10.5, 10.5, 28.0], "elements": "O O Si O Si O Si O O O O Si O Si O O Si O O O O O O Si O O O O Si O O O Si Si Si O O Si O O Si O Si O O Si Si O O Si O Si Si O Si Si O O O O O O O O O O O Si O O Si Si O O Hf Hf O O O Hf Hf O O O O Hf Hf O Hf O Hf Hf O O O O O O O Hf Hf O O O O O O O O O Hf Hf O O O Hf Hf O O Hf O Hf O O O O Hf O Hf Hf O Hf Hf O O O O O Hf O Hf O O O Tb Na O Na Na O Na Na O O O O Na Tb", "tags": "00001100111011010101000000110000100001011011001110101111010001100100101011122122111212212221211121221111211112211212122221222111222112221212122111111111111111", "positions_angstrom": [[2.664, 7.051, 7.31], [5.564, 3.476, 7.781], [6.219, 0.589, 6.811], [2.446, 10.055, 8.721], [3.504, 4.221, 11.495], [8.29, 1.189, 12.504], [6.163, 3.412, 6.28], [1.375, 8.033, 5.277], [5.679, 1.453, 13.076], [9.226, 6.645, 9.92], [8.338, 6.091, 12.464], [8.824, 4.387, 7.099], [4.417, 4.878, 12.615], [5.231, 1.533, 14.666], [7.292, 1.156, 7.923], [1.144, 2.948, 9.804], [5.41, 6.345, 5.787], [3.793, 7.37, 9.493], [6.736, 7.254, 5.478], [10.407, 10.112, 11.765], [0.376, 8.959, 7.528], [8.032, 5.595, 7.778], [9.531, 3.603, 8.339], [0.558, 3.048, 8.361], [3.46, 4.846, 8.359], [6.916, 9.828, 6.076], [0.049, 7.423, 12.15], [6.699, 9.898, 9.95], [0.179, 8.973, 5.93], [4.008, 6.889, 5.093], [3.392, 2.081, 8.381], [5.607, 4.732, 5.463], [1.085, 3.683, 11.277], [7.649, 8.38, 6.269], [3.836, 6.4, 8.237], [9.908, 4.815, 5.958], [5.872, 1.86, 5.814], [9.61, 1.014, 11.518], [5.21, 6.528, 7.386], [0.993, 8.356, 10.058], [6.913, 2.084, 12.196], [7.77, 8.082, 7.879], [0.858, 8.752, 11.698], [6.646, 6.597, 9.831], [9.162, 8.438, 5.631], [3.307, 0.58, 7.759], [7.93, 6.787, 8.907], [9.003, 0.926, 9.989], [10.333, 4.754, 11.571], [0.934, 4.253, 5.852], [2.204, 4.987, 10.898], [4.21, 3.451, 8.645], [7.405, 0.772, 9.572], [1.349, 0.204, 15.364], [1.479, 8.808, 8.67], [2.145, 1.599, 15.501], [0.987, 2.714, 5.231], [4.467, 3.587, 10.268], [1.383, 4.032, 7.382], [1.86, 5.415, 5.219], [4.829, 0.07, 7.507], [0.083, 2.271, 11.903], [6.704, 1.935, 10.545], [2.594, 0.757, 6.304], [7.766, 3.491, 6.299], [7.137, 3.624, 12.529], [0.278, 0.039, 5.424], [2.464, 6.873, 5.69], [2.452, 3.064, 12.159], [0.528, 1.597, 7.612], [9.596, 6.251, 11.514], [1.073, 1.298, 6.083], [7.371, 8.772, 17.085], [2.388, 3.413, 18.905], [8.924, 5.151, 18.817], [2.509, 8.644, 22.486], [1.039, 8.646, 21.093], [3.537, 1.516, 14.633], [9.01, 8.655, 20.886], [2.511, 1.642, 22.486], [8.724, 8.668, 18.678], [10.131, 10.377, 19.16], [7.66, 3.661, 18.492], [1.364, 10.395, 22.907], [2.338, 10.354, 18.921], [2.51, 5.14, 22.484], [10.427, 3.393, 21.37], [2.148, 8.52, 17.128], [7.764, 5.145, 22.47], [3.808, 6.892, 22.856], [5.173, 6.894, 21.38], [3.488, 1.612, 18.859], [3.807, 10.393, 22.861], [6.455, 6.574, 15.365], [10.167, 8.6, 17.256], [5.769, 7.745, 12.633], [9.01, 1.644, 20.888], [4.814, 1.58, 17.401], [1.042, 5.142, 21.087], [5.171, 10.394, 21.383], [3.64, 5.168, 18.75], [10.247, 1.668, 17.299], [2.381, 6.887, 19.117], [4.901, 6.921, 19.183], [3.756, 8.648, 20.9], [4.908, 3.363, 19.222], [10.17, 6.92, 19.253], [2.284, 1.62, 17.151], [5.129, 5.108, 17.309], [6.285, 8.645, 21.087], [5.174, 3.393, 21.38], [0.968, 3.475, 17.446], [10.162, 3.404, 19.216], [6.288, 1.642, 21.094], [7.694, 6.724, 18.506], [10.429, 6.894, 21.369], [3.545, 8.623, 18.76], [9.06, 6.897, 22.838], [6.617, 10.392, 22.905], [7.762, 8.645, 22.472], [9.013, 5.146, 20.885], [6.114, 7.044, 17.206], [1.363, 3.394, 22.907], [9.059, 10.397, 22.849], [3.76, 1.641, 20.9], [4.891, 10.338, 19.23], [0.896, 10.294, 17.454], [4.829, 8.653, 17.185], [7.765, 1.643, 22.476], [10.425, 10.397, 21.373], [3.808, 3.389, 22.856], [6.157, 10.401, 17.474], [8.79, 1.644, 18.683], [6.288, 5.145, 21.086], [6.618, 3.397, 22.901], [1.366, 6.891, 22.902], [7.64, 10.394, 18.989], [9.058, 3.396, 22.841], [1.004, 6.895, 17.679], [3.759, 5.14, 20.9], [6.002, 3.201, 17.358], [1.041, 1.645, 21.091], [6.619, 6.896, 22.9], [7.361, 1.596, 17.211], [6.362, 5.797, 13.297], [2.186, 0.864, 12.466], [10.198, 5.175, 17.238], [6.835, 4.282, 10.275], [3.39, 4.179, 14.585], [5.784, 0.194, 15.379], [2.816, 8.99, 14.626], [9.273, 3.67, 13.33], [1.434, 3.055, 15.37], [2.232, 5.261, 17.16], [5.63, 2.985, 15.314], [2.22, 9.087, 12.409], [6.811, 8.878, 14.357], [5.481, 8.233, 10.657]]}, "structure_after_r2SCAN": {"cell_angstrom": [10.5, 10.5, 28.0], "elements": "O O Si O Si O Si O O O O Si O Si O O Si O O O O O O Si O O O O Si O O O Si Si Si O O Si O O Si O Si O O Si Si O O Si O Si Si O Si Si O O O O O O O O O O O Si O O Si Si O O Hf Hf O O O Hf Hf O O O O Hf Hf O Hf O Hf Hf O O O O O O O Hf Hf O O O O O O O O O Hf Hf O O O Hf Hf O O Hf O Hf O O O O Hf O Hf Hf O Hf Hf O O O O O Hf O Hf O O O Tb Na O Na Na O Na Na O O O O Na Tb", "tags": "00001100111011010101000000110000100001011011001110101111010001100100101011122122111212212221211121221111211112211212122221222111222112221212122111111111111111", "positions_angstrom": [[2.664, 7.051, 7.31], [5.564, 3.476, 7.781], [6.219, 0.589, 6.811], [2.446, 10.055, 8.721], [3.46, 4.163, 11.471], [8.267, 1.073, 12.4], [6.163, 3.412, 6.28], [1.375, 8.033, 5.277], [5.603, 1.267, 12.729], [9.228, 6.635, 9.892], [8.367, 6.065, 12.411], [8.824, 4.387, 7.099], [4.317, 4.809, 12.626], [5.1, 1.235, 14.299], [7.292, 1.156, 7.923], [1.153, 2.88, 9.784], [5.41, 6.345, 5.787], [3.766, 7.397, 9.463], [6.736, 7.254, 5.478], [10.46, 10.041, 11.719], [0.376, 8.959, 7.528], [8.032, 5.595, 7.778], [9.531, 3.603, 8.339], [0.558, 3.048, 8.361], [3.46, 4.846, 8.359], [6.916, 9.828, 6.076], [0.108, 7.352, 12.111], [6.769, 9.841, 9.916], [0.179, 8.973, 5.93], [4.008, 6.889, 5.093], [3.392, 2.081, 8.381], [5.607, 4.732, 5.463], [1.06, 3.61, 11.254], [7.649, 8.38, 6.269], [3.836, 6.4, 8.237], [9.908, 4.815, 5.958], [5.872, 1.86, 5.814], [9.63, 0.928, 11.47], [5.21, 6.528, 7.386], [0.98, 8.283, 9.984], [6.908, 1.977, 12.045], [7.77, 8.082, 7.879], [0.909, 8.674, 11.62], [6.629, 6.58, 9.831], [9.162, 8.438, 5.631], [3.307, 0.58, 7.759], [7.917, 6.79, 8.909], [9.068, 0.841, 9.924], [10.308, 4.69, 11.503], [0.934, 4.253, 5.852], [2.167, 4.93, 10.868], [4.21, 3.451, 8.645], [7.472, 0.706, 9.517], [1.21, -0.124, 14.917], [1.524, 8.762, 8.63], [1.995, 1.275, 15.052], [0.987, 2.714, 5.231], [4.474, 3.575, 10.26], [1.383, 4.032, 7.382], [1.86, 5.415, 5.219], [4.829, 0.07, 7.507], [0.055, 2.212, 11.856], [6.758, 1.904, 10.4], [2.594, 0.757, 6.304], [7.766, 3.491, 6.299], [7.122, 3.509, 12.405], [0.278, 0.039, 5.424], [2.464, 6.873, 5.69], [2.435, 2.979, 12.088], [0.528, 1.597, 7.612], [9.623, 6.206, 11.465], [1.073, 1.298, 6.083], [7.249, 8.446, 16.661], [2.253, 3.077, 18.449], [8.814, 4.825, 18.35], [2.38, 8.297, 22.014], [0.909, 8.3, 20.621], [3.419, 1.154, 14.236], [8.88, 8.308, 20.414], [2.382, 1.295, 22.014], [8.616, 8.347, 18.228], [10.007, 10.03, 18.684], [7.547, 3.348, 18.035], [1.234, 10.048, 22.435], [2.204, 10.01, 18.441], [2.381, 4.793, 22.012], [10.297, 3.046, 20.898], [2.03, 8.182, 16.654], [7.634, 4.799, 21.998], [3.679, 6.546, 22.384], [5.044, 6.548, 20.908], [3.344, 1.267, 18.396], [3.678, 10.046, 22.389], [6.569, 6.144, 15.133], [10.034, 8.255, 16.775], [5.698, 7.672, 12.61], [8.88, 1.298, 20.416], [4.684, 1.242, 16.964], [0.912, 4.796, 20.615], [5.042, 10.047, 20.911], [3.484, 4.822, 18.289], [10.11, 1.323, 16.841], [2.249, 6.538, 18.62], [4.767, 6.579, 18.735], [3.626, 8.301, 20.428], [4.774, 3.027, 18.767], [10.074, 6.573, 18.77], [2.146, 1.302, 16.697], [4.952, 4.779, 16.857], [6.156, 8.299, 20.615], [5.045, 3.047, 20.908], [0.831, 3.131, 16.988], [10.039, 3.072, 18.746], [6.158, 1.296, 20.622], [7.576, 6.414, 18.149], [10.299, 6.548, 20.897], [3.405, 8.285, 18.288], [8.931, 6.551, 22.366], [6.488, 10.046, 22.433], [7.633, 8.299, 22.0], [8.884, 4.8, 20.413], [6.008, 6.709, 16.872], [1.234, 3.048, 22.435], [8.929, 10.05, 22.377], [3.63, 1.294, 20.428], [4.754, 9.986, 18.77], [0.773, 9.934, 16.96], [4.706, 8.309, 16.722], [7.636, 1.296, 22.004], [10.296, 10.05, 20.901], [3.678, 3.043, 22.384], [6.03, 10.076, 17.053], [8.671, 1.31, 18.222], [6.158, 4.799, 20.614], [6.489, 3.051, 22.429], [1.236, 6.545, 22.43], [7.516, 10.065, 18.553], [8.929, 3.049, 22.369], [0.879, 6.555, 17.174], [3.63, 4.794, 20.428], [5.874, 2.882, 16.954], [0.912, 1.299, 20.619], [6.49, 6.55, 22.428], [7.225, 1.27, 16.78], [6.332, 5.648, 13.077], [2.3, 0.755, 12.091], [10.064, 4.828, 16.749], [6.922, 4.186, 10.088], [3.338, 4.063, 14.579], [5.665, -0.127, 14.96], [3.203, 8.847, 14.322], [9.237, 3.62, 13.276], [1.279, 2.726, 14.922], [2.11, 4.905, 16.665], [5.478, 2.679, 14.951], [2.332, 9.001, 12.198], [7.026, 8.604, 14.196], [5.444, 8.261, 10.658]]}, "notes_on_the_results": {"known_limit": "Where our DFT code holds a lanthanide's 4f shell in the core, it uses pslibrary's PAW files with an added f projector. That projector was set by agreement with VASP, so a repeat in VASP isn't wholly independent. "}, "run_times": ["melt and quench of 2 cells with the learned potential PET-MAD, 64 runs (158 atoms): 2,491 to 6,196 s each on 4 vCPUs (AMD EPYC, Intel Xeon).", "r²SCAN relaxation in our DFT code, 127 runs (158 atoms): 100 to 1,220 s each on 16 vCPUs (AMD EPYC, Intel Xeon).", "HSE06 single point in our DFT code, 4 runs (158 atoms): 748 to 918 s each on 16 vCPUs (Intel Xeon)."]}